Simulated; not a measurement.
{"formula": "Y4RhBr5", "space_group": "C2/m", "property": "band gap", "method": {"name": "HSE06, without phonons or spin–orbit coupling", "program": "dft", "known_error": "In our tests HSE06 left no gap in two magnets that are measured to have one of about 1 eV or more."}, "notes": ["The calculation keeps the crystal's symmetry, so it could miss a gap that needs orbitals or charges to order, or atoms to pair.", "The remaining notes are on the crystal's structure and ground state.", "Without a U, r²SCAN+rVV10 can turn an insulating oxide or halide with moments into a metal.", "r²SCAN+rVV10 can give a metal moments that are too large, or that the real one lacks, and can choose the wrong order."], "caution": "The crystal's structure or ground state is in some doubt; see the notes after the results.", "values": {"band_gap_eV": 0.0}, "structure": {"cell": {"a": 18.203, "b": 3.95, "c": 8.399, "beta": 104.1}, "sites": [["Y", "4i", 0.1502, 0, 0.0834], ["Y", "4i", 0.4978, 0, 0.7789], ["Rh", "2a", 0, 0, 0], ["Br", "2c", 0, 0, 0.5], ["Br", "4i", 0.3236, 0, 0.162], ["Br", "4i", 0.3274, 0, 0.656]], "relaxed_in": "r²SCAN+rVV10", "starting_structure": "a calculated one from the Alexandria database"}, "ground_state": {"method": "r²SCAN+rVV10", "program": "dft", "energy_above_hull_meV_per_atom": 16, "band_gap_eV": 0.0, "magnetic_order": "ferromagnetic", "kind_of_order_is_decided_in_this_method": false}, "notes_on_the_results": {"notes": ["Neither spin has a gap at the Fermi level in HSE06.", "The remaining notes are on the crystal's structure and ground state.", "The magnetic order is undecided, since the lowest states are too close to rank with confidence."]}, "run_times": {"this_property": ["HSE06 single point with band energies (10 atoms, 80 k-points, bands at 9 k-points, spin-polarised): 57 s on 16 vCPUs (AMD EPYC).", "PBEsol+U single point (10 atoms, 10 k-points, spin-polarised): 6 s on 4 vCPUs (Intel Xeon).", "HSE06 single point (10 atoms, 80 k-points, spin-polarised): 58 s on 16 vCPUs (Intel Xeon).", "Together these used 31 vCPU-minutes."]}}